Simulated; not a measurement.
{"series": "The ions of PtCl(CO)ₙ, in the gas", "what_changes": "the number of CO ligands, n", "about": "These values are gathered from the members' own records, and the series may have further members that aren't given here. A pair of members is compared in the methods that have both. The methods disagree on it if two put it in opposite orders, each by more than any stated margin, and it's otherwise too close to tell if one is within that margin. Signs are counted likewise. A percentage is null where the mean size is within the margin. Agreement between methods doesn't show that they're right.", "quantities": [{"quantity": "the vertical ionisation energy, in eV", "methods_and_checks": ["Single points in PySCF, in a triple-zeta basis with diffuse functions (quadruple zeta for CCSD(T)), on ωB97X-D3(BJ) structures, with a shared spin–orbit shift and, unless the value is vertical, zero-point energy. A member may never have been made. The check that follows covers only the members that are marked as within it. On 24 measured vertical ionisation energies of transition metals' compounds (d⁰ and d¹⁰ halides and oxides, metallocenes and two carbonyls), ωB97M-V is off by a mean of 0.22 eV (2.3%), which passes the limit of 5% that was set beforehand, as do its trends."], "members": [{"member": "PtCl", "ωB97M-V": 9.67, "PBE0-D3(BJ)": 9.58, "r²SCAN-D4": 9.45, "B2GP-PLYP-D3(BJ)": 9.65, "CCSD(T)": 9.65}, {"member": "PtCl(CO)", "ωB97M-V": 10.25, "PBE0-D3(BJ)": 10.21, "r²SCAN-D4": 10.18, "B2GP-PLYP-D3(BJ)": 10.31, "CCSD(T)": 10.3}, {"member": "PtCl(CO)2", "ωB97M-V": 8.74, "PBE0-D3(BJ)": 8.77, "r²SCAN-D4": 8.77, "B2GP-PLYP-D3(BJ)": 8.74, "CCSD(T)": 8.67}], "agreement": {"margin": 0.05, "all methods": {"on_each_member's_sign": {"agree": 3, "disagree": 0}, "on_each_pair's_order": {"agree": 3, "disagree": 0}}, "PBE0-D3(BJ) against ωB97M-V": {"on_each_member's_sign": {"agree": 3, "disagree": 0}, "on_each_pair's_order": {"agree": 3, "disagree": 0}, "mean_difference": -0.0333, "mean_absolute_difference_as_percent_of_the_mean_size": 0.6, "mean_absolute_difference_in_changes_between_members_as_percent_of_their_mean_size": 7.9}, "r²SCAN-D4 against ωB97M-V": {"on_each_member's_sign": {"agree": 3, "disagree": 0}, "on_each_pair's_order": {"agree": 3, "disagree": 0}, "mean_difference": -0.0867, "mean_absolute_difference_as_percent_of_the_mean_size": 1.1, "mean_absolute_difference_in_changes_between_members_as_percent_of_their_mean_size": 16.6}, "B2GP-PLYP-D3(BJ) against ωB97M-V": {"on_each_member's_sign": {"agree": 3, "disagree": 0}, "on_each_pair's_order": {"agree": 3, "disagree": 0}, "mean_difference": 0.0133, "mean_absolute_difference_as_percent_of_the_mean_size": 0.3, "mean_absolute_difference_in_changes_between_members_as_percent_of_their_mean_size": 5.3}, "CCSD(T) against ωB97M-V": {"on_each_member's_sign": {"agree": 3, "disagree": 0}, "on_each_pair's_order": {"agree": 3, "disagree": 0}, "mean_difference": -0.0133, "mean_absolute_difference_as_percent_of_the_mean_size": 0.5, "mean_absolute_difference_in_changes_between_members_as_percent_of_their_mean_size": 7.9}}}, {"quantity": "the adiabatic ionisation energy, in eV", "methods_and_checks": ["Single points in PySCF, in a triple-zeta basis with diffuse functions (quadruple zeta for CCSD(T)), on ωB97X-D3(BJ) structures, with a shared spin–orbit shift and, unless the value is vertical, zero-point energy. A member may never have been made. Each ion has the lowest form that any start reached. Other isomers weren't searched for, and may lie lower. The check that follows covers only the members that are marked as within it. On 23 measured adiabatic ionisation energies of transition metals' compounds (small oxides, carbonyls, Cp compounds and three monofluorides), ωB97M-V is off by a mean of 0.22 eV (2.9%), which passes the limit of 5% that was set beforehand, as do its trends."], "members": [{"member": "PtCl", "note": "The spin–orbit shift, which is only rough for a transition metal's ions, is 0.10 eV for this value.", "ωB97M-V": 9.57, "PBE0-D3(BJ)": 9.47, "r²SCAN-D4": 9.35, "B2GP-PLYP-D3(BJ)": 9.54, "CCSD(T)": 9.55}, {"member": "PtCl(CO)", "ωB97M-V": 9.9, "PBE0-D3(BJ)": 9.88, "r²SCAN-D4": 9.81, "B2GP-PLYP-D3(BJ)": 9.83, "CCSD(T)": 9.76}, {"member": "PtCl(CO)2", "ωB97M-V": 8.43, "PBE0-D3(BJ)": 8.45, "r²SCAN-D4": 8.51, "B2GP-PLYP-D3(BJ)": 8.44, "CCSD(T)": 8.4}], "agreement": {"margin": 0.05, "all methods": {"on_each_member's_sign": {"agree": 3, "disagree": 0}, "on_each_pair's_order": {"agree": 3, "disagree": 0}}, "PBE0-D3(BJ) against ωB97M-V": {"on_each_member's_sign": {"agree": 3, "disagree": 0}, "on_each_pair's_order": {"agree": 3, "disagree": 0}, "mean_difference": -0.0333, "mean_absolute_difference_as_percent_of_the_mean_size": 0.5, "mean_absolute_difference_in_changes_between_members_as_percent_of_their_mean_size": 8.2}, "r²SCAN-D4 against ωB97M-V": {"on_each_member's_sign": {"agree": 3, "disagree": 0}, "on_each_pair's_order": {"agree": 3, "disagree": 0}, "mean_difference": -0.0767, "mean_absolute_difference_as_percent_of_the_mean_size": 1.4, "mean_absolute_difference_in_changes_between_members_as_percent_of_their_mean_size": 20.4}, "B2GP-PLYP-D3(BJ) against ωB97M-V": {"on_each_member's_sign": {"agree": 3, "disagree": 0}, "on_each_pair's_order": {"agree": 3, "disagree": 0}, "mean_difference": -0.03, "mean_absolute_difference_as_percent_of_the_mean_size": 0.4, "mean_absolute_difference_in_changes_between_members_as_percent_of_their_mean_size": 5.4}, "CCSD(T) against ωB97M-V": {"on_each_member's_sign": {"agree": 3, "disagree": 0}, "on_each_pair's_order": {"agree": 3, "disagree": 0}, "mean_difference": -0.0633, "mean_absolute_difference_as_percent_of_the_mean_size": 0.7, "mean_absolute_difference_in_changes_between_members_as_percent_of_their_mean_size": 8.2}}}, {"quantity": "the adiabatic electron affinity, in eV", "methods_and_checks": ["Single points in PySCF, in a triple-zeta basis with diffuse functions (quadruple zeta for CCSD(T)), on ωB97X-D3(BJ) structures, with a shared spin–orbit shift and, unless the value is vertical, zero-point energy. A member may never have been made. Each ion has the lowest form that any start reached. Other isomers weren't searched for, and may lie lower. The check that follows covers only the members that are marked as within it. On 36 measured adiabatic electron affinities of transition metals' compounds (mostly oxides and carbonyls, with only two halides), ωB97M-V is off by a mean of 0.20 eV (9.8%), which passes the limit of 12% that was set beforehand, as do its trends."], "members": [{"member": "PtCl", "note": "ωB97M-V is 0.39 eV from CCSD(T) for this value, so the main value is unsure. The spin–orbit shift, which is only rough for a transition metal's ions, is 0.31 eV for this value.", "ωB97M-V": 2.03, "PBE0-D3(BJ)": 2.16, "r²SCAN-D4": 2.38, "B2GP-PLYP-D3(BJ)": 2.37, "CCSD(T)": 2.42}, {"member": "PtCl(CO)", "note": "ωB97M-V is 0.42 eV from CCSD(T) for this value, so the main value is unsure.", "ωB97M-V": 3.32, "PBE0-D3(BJ)": 3.48, "r²SCAN-D4": 3.69, "B2GP-PLYP-D3(BJ)": 3.81, "CCSD(T)": 3.74}, {"member": "PtCl(CO)2", "ωB97M-V": 2.99, "PBE0-D3(BJ)": 3.06, "r²SCAN-D4": 3.14, "B2GP-PLYP-D3(BJ)": 3.29, "CCSD(T)": 3.14}], "agreement": {"margin": 0.05, "all methods": {"on_each_member's_sign": {"agree": 3, "disagree": 0}, "on_each_pair's_order": {"agree": 3, "disagree": 0}}, "PBE0-D3(BJ) against ωB97M-V": {"on_each_member's_sign": {"agree": 3, "disagree": 0}, "on_each_pair's_order": {"agree": 3, "disagree": 0}, "mean_difference": 0.12, "mean_absolute_difference_as_percent_of_the_mean_size": 4.3, "mean_absolute_difference_in_changes_between_members_as_percent_of_their_mean_size": 7.0}, "r²SCAN-D4 against ωB97M-V": {"on_each_member's_sign": {"agree": 3, "disagree": 0}, "on_each_pair's_order": {"agree": 3, "disagree": 0}, "mean_difference": 0.29, "mean_absolute_difference_as_percent_of_the_mean_size": 10.4, "mean_absolute_difference_in_changes_between_members_as_percent_of_their_mean_size": 17.1}, "B2GP-PLYP-D3(BJ) against ωB97M-V": {"on_each_member's_sign": {"agree": 3, "disagree": 0}, "on_each_pair's_order": {"agree": 3, "disagree": 0}, "mean_difference": 0.377, "mean_absolute_difference_as_percent_of_the_mean_size": 13.5, "mean_absolute_difference_in_changes_between_members_as_percent_of_their_mean_size": 14.7}, "CCSD(T) against ωB97M-V": {"on_each_member's_sign": {"agree": 3, "disagree": 0}, "on_each_pair's_order": {"agree": 3, "disagree": 0}, "mean_difference": 0.32, "mean_absolute_difference_as_percent_of_the_mean_size": 11.5, "mean_absolute_difference_in_changes_between_members_as_percent_of_their_mean_size": 20.9}}}, {"quantity": "the peak of the total cross section for ionisation by electrons, in Å²", "methods_and_checks": ["The binary-encounter-Bethe (BEB) model, on PySCF's Hartree–Fock orbitals with its threshold moved to DFT's ionisation energy, or on G₀W₀'s levels from ωB97X-D3(BJ). Both have core potentials beyond Ne. On 1 measured peak cross section of a transition metal's compound, BEB on Hartree–Fock's levels is off by 0.30 Å² (2.0%), but that is too few to judge."], "members": [{"member": "PtCl", "BEB on Hartree–Fock's levels": 9.9, "BEB on G₀W₀'s levels": 11.2}, {"member": "PtCl(CO)", "BEB on Hartree–Fock's levels": 11.3, "BEB on G₀W₀'s levels": 12.9}, {"member": "PtCl(CO)2", "BEB on Hartree–Fock's levels": 13.2, "BEB on G₀W₀'s levels": 15.6}], "agreement": {"BEB on G₀W₀'s levels against BEB on Hartree–Fock's levels": {"on_each_member's_sign": {"agree": 3, "disagree": 0}, "on_each_pair's_order": {"agree": 3, "disagree": 0}, "mean_difference": 1.77, "mean_absolute_difference_as_percent_of_the_mean_size": 15.4, "mean_absolute_difference_in_changes_between_members_as_percent_of_their_mean_size": 33.3}}}, {"quantity": "the mean static electronic polarisability, in Å³", "methods_and_checks": ["ωB97M-V without its VV10 term, in PySCF, with all electrons in x2c-TZVPPall and diffuse functions. The polarisability is the electronic part alone, from the dipole in small static fields. The check that follows covers only the members that are marked as within it. On 16 measured polarisabilities (of hydrides, halides, three metallocenes and OsO4), ωB97M-V is off by a mean of 0.31 Å³ (3.6%), which passes the limit of 6% that was set beforehand, as do its trends."], "members": [{"member": "PtCl", "ωB97M-V": 7.82}, {"member": "PtCl(CO)", "ωB97M-V": 9.58}, {"member": "PtCl(CO)2", "ωB97M-V": 12.0}]}]}